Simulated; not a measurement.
{"formula": "TiMnSi2", "space_group": "Pbam", "property": "magnetic moments under pressure", "method": {"name": "r²SCAN, from cells of slightly less and more volume with the shape and atoms relaxed, at 0 K", "program": "dft", "known_error": "In our tests of r²SCAN on three strongly magnetic metals, the net moment's fall with pressure was within 12% of the measured one in two of them, but three times too small in YFe₂, and in 29 crystals whose d ln m/d ln V was 1 or more, another meta-GGA found no magnetic order in half, and typically differed by a factor of two in the rest."}, "notes": ["The remaining notes are on the crystal's structure and ground state.", "r²SCAN can give a metal moments that are too large, or that the real one lacks, and can choose the wrong order."], "values": {"log_moment_slope_with_log_volume": 3.08, "hydrostatic_bulk_modulus_GPa": 155}, "structure": {"cell": {"a": 8.632, "b": 9.464, "c": 7.739}, "sites": [["Ti", "4g", 0.1683, 0.1802, 0], ["Ti", "8i", 0.1712, 0.4538, 0.2407], ["Mn", "4e", 0, 0, 0.2433], ["Mn", "8i", 0.0847, 0.7481, 0.2469], ["Si", "4g", 0.0385, 0.6198, 0], ["Si", "4g", 0.1292, 0.8972, 0], ["Si", "4h", 0.0411, 0.6232, 0.5], ["Si", "4h", 0.1223, 0.902, 0.5], ["Si", "8i", 0.1677, 0.1824, 0.3475]], "relaxed_in": "r²SCAN", "starting_structure": "a calculated one from the Materials Project"}, "ground_state": {"method": "r²SCAN", "program": "dft", "energy_above_hull_meV_per_atom": 0, "magnetic_order": "antiferromagnetic"}, "notes_on_the_results": {"notes": ["With 2% less and more volume (steps of 0.02 in ln V), and the shape and atoms relaxed, in the same magnetic order, the pressure changes by +3.26 and −2.92 GPa, which is a bulk modulus of 155 GPa. Each 1% of volume changes a by 0.40%, b by 0.34% and c by 0.25%.", "The integral of the spin density's size, which is 0.57 μB per atom, changes by −6.09% when squeezed and by +6.24% when stretched, so d ln m/d ln V is 3.08."]}, "run_times": {"this_property": ["r²SCAN relaxation in a fixed cell, 6 runs (48 atoms, 160 k-points, spin-polarised): from 3.2 min (2 steps) to 8.5 min (4 steps) on 16 vCPUs (Intel Xeon), summing to 38 min."]}}